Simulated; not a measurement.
{"formula": "ZrO2", "space_group": "Pbca", "property": "infrared spectrum", "method": {"name": "r²SCAN, from the harmonic vibrations at Γ and the Born charges", "program": "dft", "known_error": "In our tests of r²SCAN on 200 measured infrared and Raman lines of 41 crystals, half of the frequencies were within 1.6% and nine in ten within 7%, soft ones worst, but no intensity was compared with a measurement."}, "notes": ["By symmetry, the optical modes are 9Ag + 9B1g + 9B2g + 9B3g, seen in Raman spectra alone; 8B1u + 8B2u + 8B3u, seen in infrared spectra alone; and 9Au, seen in neither.", "The lines are at their harmonic, transverse frequencies. Stability away from Γ wasn't calculated. Only some are described one by one, mostly the strongest. Intensities are areas, averaged over directions and for a mole of the formula as it's written. A relative one has the largest as 100, and is null where symmetry forbids the line. Brackets give the direction of the field that is absorbed. Only the main shares of the kinetic energy are given. A line with no motion named may still stretch bonds.", "The remaining notes are on the crystal's structure and ground state.", "The gap in r²SCAN is typically 20 to 30% too narrow, by our tests."], "caution": "Some of these results are doubtful; see the notes after them.", "values": {"infrared_active_lines": 24, "strongest_line_cm-1": 362, "its_intensity_km_per_mol": 573, "total_intensity_km_per_mol": 3799, "highest_polar_longitudinal_frequency_cm-1": 787, "lines": [{"frequency_cm-1": 103, "symmetry": "B2u (∥ b)", "relative_intensity": 2, "raman_active": false, "kinetic_energy": "Zr 79%, O 21%"}, {"frequency_cm-1": 252, "symmetry": "B2u (∥ b)", "relative_intensity": 91, "raman_active": false, "kinetic_energy": "O 79%, Zr 21%"}, {"frequency_cm-1": 272, "symmetry": "B1u (∥ c)", "relative_intensity": 58, "raman_active": false, "kinetic_energy": "O 64%, Zr 36%"}, {"frequency_cm-1": 322, "symmetry": "B3u (∥ a)", "relative_intensity": 37, "raman_active": false, "kinetic_energy": "O 90%"}, {"frequency_cm-1": 332, "symmetry": "B2u (∥ b)", "relative_intensity": 37, "raman_active": false, "kinetic_energy": "O 84%, Zr 16%"}, {"frequency_cm-1": 345, "symmetry": "B3u (∥ a)", "relative_intensity": 78, "raman_active": false, "kinetic_energy": "O 72%, Zr 28%", "motion": "stretches Zr–O"}, {"frequency_cm-1": 362, "symmetry": "B1u (∥ c)", "relative_intensity": 100, "raman_active": false, "kinetic_energy": "O 89%", "motion": "stretches Zr–O"}, {"frequency_cm-1": 364, "symmetry": "B2u (∥ b)", "relative_intensity": 47, "raman_active": false, "kinetic_energy": "O 76%, Zr 24%", "motion": "stretches Zr–O"}, {"frequency_cm-1": 388, "symmetry": "B3u (∥ a)", "relative_intensity": 43, "raman_active": false, "kinetic_energy": "O 84%, Zr 16%", "motion": "stretches Zr–O"}, {"frequency_cm-1": 786, "symmetry": "B1g", "relative_intensity": null, "raman_active": true, "kinetic_energy": "O 89%", "motion": "stretches Zr–O"}], "all_absorbing_lines_cm-1": [103, 167, 181, 243, 248, 252, 272, 276, 294, 322, 332, 345, 362, 364, 388, 396, 397, 449, 505, 533, 582, 650, 674, 712], "their_relative_intensities": [2, 0, 23, 1, 15, 91, 58, 1, 19, 37, 37, 78, 100, 47, 43, 35, 5, 10, 25, 9, 7, 0, 2, 18]}, "measured": ["Measured on ZrO2 (fluorite, Fm-3m): zone-centre LO phonon 680 cm⁻¹."], "structure": {"cell": {"a": 5.099, "b": 10.092, "c": 5.27}, "sites": [["Zr", "8c", 0.247, 0.1155, 0.0342], ["O", "8c", 0.0022, 0.0222, 0.7388], ["O", "8c", 0.1277, 0.7104, 0.3742]], "relaxed_in": "r²SCAN", "starting_structure": "a calculated one from the Materials Project"}, "ground_state": {"method": "r²SCAN", "program": "dft", "energy_above_hull_meV_per_atom": 13, "magnetic_order": "none"}, "notes_on_the_results": {"notes": ["The second strongest line, at 252 cm⁻¹, is 91% as strong as the strongest, so a small error could make them change places.", "The Born charges, as means over directions and each element's atoms, are 5.39 for Zr and −2.69 for O.", "The remaining notes are on the crystal's structure and ground state.", "The crystal lies 13 meV per atom above another structure of this formula, a measured one (COD 2300296) in space group P2_1/c."]}, "run_times": {"this_property": ["r²SCAN DFPT Γ-point phonons, permittivity and Born charges with their ground state (24 atoms, 48 k-points): 9.2 min on 16 vCPUs (AMD EPYC)."]}}